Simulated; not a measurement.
{"formula": "LiSbSeS", "space_group": "Cc", "property": "orbital make-up of the electronic states", "method": {"name": "r²SCAN, with Löwdin's projections of the states", "program": "our DFT code", "known_error": "In our tests on 61 crystals, our DFT code and VASP agreed within 0.05 eV on a centre and 1 point on a share nine times in ten, but another choice of orbitals often changes a share by 10 to 60% of itself, and typically moves a centre by 0.1 eV, or by 0.3 for an early metal's d and 0.7 for a metal's p."}, "notes": ["Our DFT code projects the states on free atoms' orbitals, made orthogonal by Löwdin's method, and our own script averages over energy, so counts and shares are approximate.", "A shell's centre is the mean energy of the middle 80% of its filled states, over all its element's atoms, and its marks are the means around their 10% and 90% points. Its count includes its share of the bonds, so a formally empty shell has one too.", "Energies are from the valence-band top, and states are counted down to −17 eV. A shell may have gaps between its marks, so its centre is a mean and needn't be a level. Weight in a distant band can pull a mark far out, and the centre too.", "The shares of the highest filled and the lowest empty state are means over any states that are degenerate with them. Those within 0.3 eV can differ, since a flatter band nearby can outweigh that state.", "The rest of the states lies in shells that aren't named, such as most elements' outer s, or in no orbital, as between the atoms. Most metals' empty p shells aren't projected on, so their neighbours' counts and shares take in part of that weight.", "These states are calculated without spin–orbit coupling, which would split Sb 5p and Se 4p, and could mix or swap the make-up of the band edges.", "The remaining notes are on the crystal's structure and ground state.", "The ground state's two gaps alone don't show whether spin–orbit coupling has inverted the bands.", "With spin–orbit coupling a gap in r²SCAN is usually too narrow, unless the bands are inverted, so it needn't be nearer the real one than the gap without."], "caution": "The crystal's structure or ground state is in some doubt; see the notes after the results.", "structure": {"cell": {"a": 12.612, "b": 5.676, "c": 5.738, "beta": 114.49}, "sites": [["Li", "4a", 0, 0.2402, 0], ["Sb", "4a", 0.2214, 0.2491, 0.7303], ["Se", "4a", 0.2584, 0.2502, 0.2993], ["S", "4a", 0.0151, 0.2473, 0.555]], "relaxed_in": "r²SCAN", "starting_structure": "a calculated one, made by putting other elements into a structure from the Materials Project or the Crystallography Open Database and relaxing it with the learned potential PET-OMat"}, "values": {"filled_shells": {"Sb 5s": {"electrons_per_atom": 1.8, "centre_eV": -8.95, "lower_mark_eV": -13.9, "upper_mark_eV": -2.0}, "Sb 5p": {"electrons_per_atom": 2.5, "centre_eV": null, "lower_mark_eV": null, "upper_mark_eV": -1.6}, "Se 4p": {"electrons_per_atom": 4.6, "centre_eV": -3.2, "lower_mark_eV": null, "upper_mark_eV": -1.3}, "S 3p": {"electrons_per_atom": 4.9, "centre_eV": -2.49, "lower_mark_eV": -4.9, "upper_mark_eV": -1.3}}, "shares_within_0.3_eV_of_the_valence_band_top_percent": {"Sb 5p": 34, "Se 4p": 27, "S 3p": 18, "Sb 5s": 15, "the rest": 7}, "shares_within_0.3_eV_of_the_conduction_band_bottom_percent": {"Sb 5p": 61, "Se 4p": 14, "S 3p": 8, "Sb 5s": 3, "the rest": 15}, "shares_of_the_highest_filled_state_percent": {"Sb 5p": 46, "Se 4p": 20, "S 3p": 12, "Sb 5s": 11, "the rest": 12}, "shares_of_the_lowest_empty_state_percent": {"Sb 5p": 62, "Se 4p": 12, "S 3p": 7, "Sb 5s": 3, "the rest": 16}}, "ground_state": {"method": "r²SCAN", "program": "our DFT code", "energy_above_hull_meV_per_atom": 33, "magnetic_order": "none"}, "notes_on_the_results": {"notes": ["Part of Sb 5p lies far down, among the s bands, which pull its lower mark down to −12.2 eV, and can pull its centre too, which comes out at −4.68 eV, so neither is given as a value.", "Part of Se 4p lies far down, among the s bands, which pull its lower mark down to −6.5 eV, so that isn't given as a value.", "The remaining notes are on the crystal's structure and ground state.", "In r²SCAN, a gap as narrow as this crystal's is often half the real one, or less."]}, "run_times": {"this_property": ["Our DFT code, r²SCAN single point with density of states (8 atoms, 6×6×6 k-mesh, 11×11×11 k-mesh for the density of states): 47 s on 16 vCPUs (Intel Xeon)."]}}